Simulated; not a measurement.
{"formula": "PdPt4Au4", "space_group": "I4/mmm", "property": "orbital make-up of the electronic states", "method": {"name": "r²SCAN, with Löwdin's projections of the states", "program": "our DFT code", "known_error": "In our tests on 61 crystals, our DFT code and VASP agreed within 0.05 eV on a centre and 1 point on a share nine times in ten, but another choice of orbitals often changes a share by 10 to 60% of itself, and typically moves a centre by 0.1 eV, or by 0.3 for an early metal's d and 0.7 for a metal's p."}, "notes": ["Our DFT code projects the states on free atoms' orbitals, made orthogonal by Löwdin's method, and our own script averages over energy, so counts and shares are approximate.", "A shell's centre is the mean energy of the middle 80% of its filled states, over all its element's atoms, and its marks are the means around their 10% and 90% points. Its count includes its share of the bonds, so a formally empty shell has one too.", "Energies are from the Fermi level, and states are counted down to −12 eV. A shell may have gaps between its marks, so its centre is a mean and needn't be a level. Weight in a distant band can pull a mark far out, and the centre too.", "Densities of states are of both spins, and are converged to about 5%, except beside narrow peaks and in dips. Those at the Fermi level are averaged over about 0.1 eV, so beside a steep edge they take in its tail.", "The rest of the states lies in shells that aren't named, such as most elements' outer s, or in no orbital, as between the atoms. Most metals' empty p shells aren't projected on, so their neighbours' counts and shares take in part of that weight.", "These states are calculated without spin–orbit coupling, which would split Au 5d and Pt 5d."], "structure": {"cell": {"a": 8.586, "c": 3.951}, "sites": [["Pd", "2a", 0, 0, 0], ["Pt", "8i", 0.3381, 0, 0], ["Au", "8h", 0.3341, 0.3341, 0]], "relaxed_in": "r²SCAN", "starting_structure": "a calculated one from the Alexandria database"}, "values": {"filled_shells": {"Pd 4d": {"electrons_per_atom": 9.4, "centre_eV": -2.14, "lower_mark_eV": -4.9, "upper_mark_eV": -0.5}, "Pt 5d": {"electrons_per_atom": 9.1, "centre_eV": -2.73, "lower_mark_eV": -5.6, "upper_mark_eV": -0.5}, "Au 5d": {"electrons_per_atom": 9.7, "centre_eV": -4.17, "lower_mark_eV": -6.1, "upper_mark_eV": -1.5}}, "states_at_the_fermi_level_per_eV_per_atom": 0.81, "mean_states_per_eV_per_atom_in_ranges_from_the_fermi_level": {"−1.5 to 0 eV": 1.36, "−0.3 to 0 eV": 1.1, "0 to 0.3 eV": 0.6, "0 to 1.5 eV": 0.35}, "shares_at_the_fermi_level_percent": {"Pt 5d": 67, "Au 5d": 13, "Pd 4d": 10, "the rest": 10}, "states_at_the_fermi_level_per_eV_per_atom_of_its_element": {"Pd 4d": 0.71, "Pt 5d": 1.22, "Au 5d": 0.24}}, "ground_state": {"method": "r²SCAN", "program": "our DFT code", "energy_above_hull_meV_per_atom": 68, "magnetic_order": "none"}, "notes_on_the_results": {"notes": ["Within 1.5 eV of the Fermi level the density of states, per eV and atom and averaged over about 0.1 eV, is highest (1.94) at −0.55 eV. It stays above half of that from −1.13 to −0.08 eV. Within 1.5 eV of the Fermi level it is lowest (0.20) at the upper end of that range."]}, "run_times": {"this_property": ["Our DFT code, r²SCAN single point with density of states (9 atoms, 10×10×10 k-mesh, 18×18×18 k-mesh for the density of states): 31 s on 16 vCPUs (AMD EPYC)."]}}